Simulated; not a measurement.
{"formula": "Pb7Bi4Se13", "space_group": "C2/m", "property": "relaxed structure and ground state", "method": {"name": "B3LYP", "program": "dft", "in_general": "The crystal is relaxed with density functional theory in a plane-wave PAW code, using B3LYP, a hybrid functional that was fitted to molecules, with a fifth of exact exchange, with spin. DFT starts from a learned potential's guess (PET-MAD or PET-OMat) where that lies near the starting structure, and from the starting structure too where the guess goes far. A few collinear magnetic orders are tried wherever a moment survives, and the relaxation keeps the starting symmetry unless such an order lowers it. All this is at 0 K, for perfectly ordered crystals, without zero-point energy, spin–orbit coupling, a Hubbard U or long-range dispersion forces. Here r²SCAN relaxes each crystal first and searches its magnetic orders. B3LYP then relaxes it again on a coarser k-mesh, and its energy is corrected to the usual mesh by the change that r²SCAN shows between the two. In HSE06, where we tested it, that leaves an error of about 2 meV per atom in an insulator, and up to 20 in a metal. Where both functionals give a crystal no moments and a gap of over 0.15 eV, and r²SCAN shows that the coarser mesh displaces its structure, that is corrected in the same way.", "caveats": ["Spin–orbit coupling, which is left out, may narrow or close this gap. In our tests on 266 insulators with bismuth, pooled over methods from PBE and r²SCAN to hybrids and G₀W₀, it took 0.45 eV off the gap in the median, and up to 1.7.", "The real crystal has Pb and Bi partly mixed. This is an ordered model of it."]}, "structure": {"cell": {"a": 14.617, "b": 4.337, "c": 24.792, "beta": 97.08}, "sites": [["Pb", "2a", 0, 0, 0], ["Pb", "4i", 0.1408, 0, 0.5441], ["Pb", "4i", 0.2488, 0, 0.2936], ["Pb", "4i", 0.4718, 0, 0.1582], ["Bi", "4i", 0.2566, 0, 0.9136], ["Bi", "4i", 0.4385, 0, 0.6225], ["Se", "2d", 0, 0.5, 0.5], ["Se", "4i", 0.0695, 0, 0.6484], ["Se", "4i", 0.1259, 0, 0.1127], ["Se", "4i", 0.1512, 0, 0.8132], ["Se", "4i", 0.2121, 0, 0.4091], ["Se", "4i", 0.3732, 0, 0.0437], ["Se", "4i", 0.3855, 0, 0.7267]], "relaxed_in": "B3LYP", "starting_structure": "a calculated one from the Materials Project", "before_relaxation": {"space_group": "C2/m", "cell": {"a": 14.303, "b": 4.3, "c": 23.938, "beta": 97.31}, "sites": [["Pb", "2a", 0, 0, 0], ["Pb", "4i", 0.1465, 0, 0.542], ["Pb", "4i", 0.2673, 0, 0.2819], ["Pb", "4i", 0.4892, 0, 0.1632], ["Bi", "4i", 0.2515, 0, 0.9133], ["Bi", "4i", 0.4385, 0, 0.6227], ["Se", "2d", 0, 0.5, 0.5], ["Se", "4i", 0.0767, 0, 0.6525], ["Se", "4i", 0.1264, 0, 0.1182], ["Se", "4i", 0.1423, 0, 0.8068], ["Se", "4i", 0.2078, 0, 0.4104], ["Se", "4i", 0.3684, 0, 0.0399], ["Se", "4i", 0.3769, 0, 0.7303]]}}, "values": {"volume_Å3_per_atom": 32.49, "density_g_per_cm3": 7.05, "formation_energy_eV_per_atom": -0.534, "band_gap_eV": 1.59, "least_direct_gap_eV": 1.61, "magnetic_order": "none"}, "notes_on_the_results": {"notes": ["Relaxed Pb₇Bi₄Se₁₃: space group C2/m, 24 atoms in the primitive cell, 32.49 Å³ per atom, 7.05 g/cm³", "Neighbours: Pb1 has 6 Se (4 at 3.13 and 2 at 3.15 Å) [PbSe₆ octahedron]. Pb2 has 5 Se (1 at 2.91, 2 at 3.09 and 2 at 3.17 Å) [PbSe₅ square pyramid; 1 more Se at 3.63 Å]. Pb3 has 3 Se (2 at 2.93 and 1 at 2.98 Å) [PbSe₃ trigonal pyramid]. Pb4 has 6 Se at 2.96 to 3.42 Å [PbSe₆ octahedron, uneven bonds, angles 79 to 97°]. Bi1 has 6 Se at 2.76 to 3.46 Å [BiSe₆ octahedron, uneven bonds, angles 86 to 97°]. Bi2 has 6 Se at 2.79 to 3.27 Å [BiSe₆ octahedron, uneven bonds, angles 88 to 96°]. Se1 has 4 Pb at 3.09 Å and 2 Bi at 3.27 Å. Se2 has 1 Pb at 2.91 Å and 2 Bi at 2.91 Å. Se3 has 2 Bi at 2.89 Å and 3 Pb (1 at 3.15 and 2 at 3.42 Å). Se4 has 1 Bi at 2.76 Å and 2 Pb at 2.96 Å. Se5 has 3 Pb (1 at 2.98 and 2 at 3.17 Å) and 2 Bi at 3.12 Å. Se6 has 3 Pb (1 at 3.02 and 2 at 3.13 Å) and 3 Bi (2 at 3.15 and 1 at 3.46 Å). Se7 has 1 Bi at 2.79 Å and 3 Pb (2 at 2.93 and 1 at 3.32 Å).", "DFT ends in this structure both from the starting structure and from a learned potential's guess. Those two relaxations were in r²SCAN, from whose result B3LYP went on.", "Formation energy: −0.534 eV per atom, from fcc Pb (space group Fm-3m), rhombohedral Bi (space group R-3m) and trigonal Se (space group P3_121).", "Magnetism: no moments.", "r²SCAN had relaxed the crystal to 29.84 Å³ per atom.", "Band gap (B3LYP): 1.59 eV, indirect, from a point near k = (0.79, 0, −0.23) to the zone-boundary point k = (1, 0, 0). At their nearest, the two edges' k-points lie 0.11 Å⁻¹ apart. The least direct gap is 1.61 eV, at the zone-boundary point k = (1, 0, −0.5). Spin–orbit coupling, which is left out, may narrow or close this gap. In our tests on 266 insulators with bismuth, pooled over methods from PBE and r²SCAN to hybrids and G₀W₀, it took 0.45 eV off the gap in the median, and up to 1.7. On this structure r²SCAN's gap is 1.00 eV, and its least direct gap is 1.02 eV. Here k is in the reciprocal axes of the conventional cell."]}, "run_times": {"this_calculation": ["The learned potential PET-MAD, first guess at the structure, which DFT may not use (24 atoms): 15 s on 4 vCPUs (AMD EPYC).", "r²SCAN single point, 3 runs (24 atoms): from 18 s (15 k-points) to 55 s (20 k-points, spin-polarised) on 4 vCPUs, summing to 1.9 min.", "r²SCAN single point, 2 runs (24 atoms): 22 s (60 k-points) and 23 s (96 k-points) on 16 vCPUs.", "r²SCAN relaxation (24 atoms, 40 k-points, 8 steps): 45 s on 16 vCPUs (Intel Xeon).", "r²SCAN relaxation (24 atoms, 20 k-points, 7 steps): 1.8 min on 4 vCPUs (Intel Xeon Platinum 8259CL).", "B3LYP relaxation (24 atoms, 15 k-points, 8 steps): 4.2 min on 32 vCPUs (AMD EPYC).", "r²SCAN single point with band energies, 3 runs (24 atoms, 20 k-points): from 12 s (bands at 11 k-points) to 31 s (bands at 43 k-points) on 16 vCPUs, summing to 67 s.", "B3LYP single point with band energies (24 atoms, 15 k-points, bands at 6 k-points): 2.2 min on 32 vCPUs (Intel Xeon).", "Together these used 4.3 vCPU-hours."]}}